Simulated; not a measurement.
{"title": "Dissociative adsorption, on bare Ru(0001): RuCp₂ dissociates at its bond to Cp", "sort": "dissociative adsorption", "process": "Steps of this sort occur in chemical vapour and atomic layer deposition. These molecules and this surface are one of many combinations that were calculated for comparison, and need not be a working process.", "equation": "RuCp₂ → Ru(C₅H₅)* + C₅H₅*", "notation": "A star marks what is bound to the surface. Cp is cyclopentadienyl.", "surface": "bare Ru(0001)", "molecules": ["RuCp₂, bis(cyclopentadienyl)ruthenium"], "series": [{"series": "on several surfaces: RuCp₂ dissociates at its bond to Cp", "what_changes": "the surface", "here": "bare Ru(0001)"}, {"series": "on bare Ru(0001): M(C₅H₅)₂ dissociates at its bond to Cp", "what_changes": "the central atom M", "here": "Ru"}, {"series": "on bare Ru(0001): RuL₂ dissociates at its bond to L", "what_changes": "the ligand L", "here": "Cp"}], "method": {"slab": "The slab was cut from the bulk crystal, with 4 atomic layers. The lowest 2 are held at the bulk's places. The cell has r²SCAN+rVV10's own lattice constants. For this record DFT relaxed all but the 32 held atoms of the slab's 64 (Ru₆₄), in a periodic cell of 10.79 by 10.79 Å at 120° (1.01 nm²) that is 25 Å high.", "dft": "Plane-wave PAW DFT in our DFT code, with a cutoff of 510 eV (around which the plane waves fade out), a 3×3 mesh of k-points shifted from Γ by 0.5 and 0.5 of a step, Gaussian smearing of 0.2 eV and a dipole correction. Each gas is one molecule in a box, at the same cutoff. Structures were converged on r²SCAN+rVV10's own forces, to 0.03 eV/Å unless a doubt says otherwise, by our optimiser, in which a learned potential only chooses the next point. Each energy is then a single point with a search for lower electronic states, magnetic ones included. The values in rev-vdW-DF2 and RPBE are such single points on r²SCAN+rVV10's structures, and not those methods' own minima or saddles. RPBE has no dispersion term, so can put a state that dispersion binds, as it does a large adsorbed molecule, far too high.", "search": "Paths were searched with the potential PET-MAD (PET-MAD-S 1.6, learned from r²SCAN without spin), with D3(BJ) added. From 6 choices of reacting atoms it relaxed 336 poses with the bonds half made, tried to climb from 49 of them to saddles, and drove the bonds from 30 other starts, and found 8 paths, repeats included. The choices were of these sorts: over one Ru atom; with the molecule's Ru brought to a Ru atom bonded to nine Ru, and its C to a Ru atom bonded to nine Ru. A second learned potential made 159 further searches for saddles and relaxed 200 poses of the adsorbed gas. The path that is given began as the second potential's proposal. 5 of the lowest paths were then tried in DFT. The record gives one that runs downhill from the gas if there is one, and otherwise the lowest, preferring those without side reactions. Each saddle has a negative curvature in DFT, and was followed down on both sides. A lower path, or another reaction altogether, may exist. Any barrier between the gas and the path's start wasn't searched for in DFT.", "zero_point_terms": "They are harmonic, from the vibrations of 13 atoms at and around the reacting bonds, with all the others held. Each is for r²SCAN+rVV10's own states, and needn't suit a method whose value is between others. None is given for a value whose free molecule isn't wholly among those atoms.", "warnings": "The optimiser's points go through the program's interface for dynamics, which can warn of a trajectory's energy whenever the search jumps to an unrelated structure. A real change of electronic state at a given structure shows against its single point, and is then listed as a doubt."}, "known_errors": ["This sort of step missed our check against measurements. Against 10 barriers from the gas to the dissociation of H₂, CH₄ and NH₃ on elemental metals, derived from experiments, r²SCAN+rVV10 was off by 0.34 eV on average (55% of their mean size), and too low in 9. Of 24 differences over 0.3 eV between those cases, r²SCAN+rVV10 had the right sign in 24, and was off by 0.26 eV (35%) on average. Most of the references are for a rigid face, where ours relaxes. That of H₂ on Ru is on the way in from the gas, where ours is a later saddle. No precursor was checked.", "In 97 random steps of this kind, searched with one potential, a second search with twice the tries found a path more than 0.1 eV lower, or one with no barrier, in 16, where barriers averaged 0.9 eV. Three slower ones hadn't ended, and neither search can find a mechanism that wasn't among its routes.", "On our structures, mostly of non-metals, VASP's single points repeated 133 of r²SCAN+rVV10's barriers to 0.008 eV on average (1% of their mean size), and 159 reaction energies to 0.012 eV (1%). A finer k-mesh moved such values by under 0.01 eV on average (under 1%), and by 0.17 eV at most.", "Energies are electronic ones, extrapolated to no smearing, with no zero-point, thermal or entropy terms and no spin–orbit coupling. They hold for this slab and coverage, and the slab's size wasn't varied for this case."], "doubts": ["Some of these results are doubtful; see the notes after them."], "reacting_bonds": {"site_and_mechanism": "with the molecule's Ru brought to a Ru atom bonded to nine Ru, and its C to a Ru atom bonded to nine Ru", "bonds_to_break": ["Ru65–C76", "Ru65–C77", "Ru65–C78", "Ru65–C79", "Ru65–C80"], "pairs_that_the_search_drew_together": ["Ru65–Ru55", "C76–Ru51"]}, "outcome": "One saddle was found on the path.", "values": [{"quantity": "barrier, for a later part of the step", "definition": "The energy of the saddle less that of the path's start.", "eV": {"r²SCAN+rVV10": 0.12, "rev-vdW-DF2": 0.09, "RPBE": 0.11}, "agreement": "The slab's 2 methods with dispersion span 0.03 eV, or 25% of r²SCAN+rVV10's value.", "zero_point_term_to_add_eV": {"r²SCAN+rVV10": -0.03}}, {"quantity": "saddle's energy from the gas, for a later part of the step", "definition": "The energy of the saddle less that of the reactants apart. It's negative where the saddle lies below the gas's level.", "eV": {"r²SCAN+rVV10": -2.63, "rev-vdW-DF2": -2.29, "RPBE": 0.07}, "agreement": "The slab's 2 methods with dispersion agree on the sign, and span 0.34 eV, or 13% of r²SCAN+rVV10's value. RPBE, without dispersion, has the opposite sign to r²SCAN+rVV10."}, {"quantity": "reverse barrier, for a part of the step", "definition": "The energy of the saddle less that of the path's end.", "eV": {"r²SCAN+rVV10": 0.75, "rev-vdW-DF2": 0.69, "RPBE": 0.71}, "agreement": "The slab's 2 methods with dispersion span 0.06 eV, or 8% of r²SCAN+rVV10's value.", "zero_point_term_to_add_eV": {"r²SCAN+rVV10": -0.06}}, {"quantity": "reaction energy", "definition": "The energy of the path's end less that of the reactants apart. It's negative where the step releases energy. The product is the minimum in which this path ends, and may not be the lowest.", "eV": {"r²SCAN+rVV10": -3.38, "rev-vdW-DF2": -2.98, "RPBE": -0.64}, "agreement": "The slab's 2 methods with dispersion agree on the sign, and span 0.40 eV, or 12% of r²SCAN+rVV10's value. RPBE, without dispersion, has the same sign as r²SCAN+rVV10."}, {"quantity": "reaction energy to the lowest product found", "definition": "The same equation's energy, to the lowest product of a separate search over sites and conformers, which a learned potential proposed and DFT relaxed. No path to that product was calculated. This case's series take this value. Its route or site, before it relaxed: with the molecule's Ru brought to a Ru atom bonded to nine Ru, and its C to a Ru atom bonded to nine Ru. In it Ru65 is bonded to C66, C67, C69, C70, C68, Ru54, Ru50 and Ru55; C76 is bonded to H81, C77, C80, Ru52 and Ru63; C77 is bonded to H82, C76, C78 and Ru52; C78 is bonded to H83, C79, C77 and Ru64; C79 is bonded to H84, C78, C80 and Ru64; C80 is bonded to H85, C76, C79 and Ru63.", "eV": {"r²SCAN+rVV10": -3.62, "rev-vdW-DF2": -3.22, "RPBE": -0.98}, "agreement": "The slab's 2 methods with dispersion agree on the sign, and span 0.40 eV, or 11% of r²SCAN+rVV10's value. RPBE, without dispersion, has the same sign as r²SCAN+rVV10."}], "notes": ["No rate is given, since the barrier or the vibrations that were calculated don't support one."], "states": {"about": "All of these are r²SCAN+rVV10's, unless a key names another method. An atom's number is its place in the cell, and a bonded neighbour is any atom within about 1.3 times the sum of the covalent radii, which at a saddle can be a mere contact. Energies count from the surface before the step, with any arriving gas far away. An imaginary wavenumber is from DFT's curvature along a direction that the optimiser's model gave, so its size is a lower limit. Stiff vibrations are the harmonic ones above 1300 cm⁻¹, of the atoms around the reacting bonds alone. Where a molecule has no bound empty level, its LUMO is a state of its box. A d band's centre is taken from 10 eV below the Fermi level to 5 eV above. The dipole is the whole cell's, and is positive where its positive end is on top.", "in_order": [{"state": "the surface before the step", "is": "a minimum", "bonded_neighbours_Å": {"Ru51": "9 Ru at 2.57 to 2.70", "Ru55": "9 Ru at 2.57 to 2.70"}, "bader_charges_e": {"Ru51": -0.06, "Ru55": -0.06}, "work_function_eV": 5.15, "d_band_centres_from_the_fermi_level_eV": {"Ru51": -1.65, "Ru55": -1.65}, "dipole_e_Å": 0.02}, {"state": "the arriving gas", "is": "a molecule of RuC₁₀H₁₀", "lengths_Å": {"Ru65–C76": 2.18, "Ru65–C77": 2.18, "Ru65–C78": 2.18, "Ru65–C79": 2.18, "Ru65–C80": 2.18}, "bonded_neighbours_Å": {"Ru65": "10 C at 2.18 to 2.18", "C76": "H81 1.08, C77 1.43, C80 1.43, Ru65 2.18", "C77": "H82 1.08, C78 1.43, C76 1.43, Ru65 2.18", "C78": "H83 1.08, C77 1.43, C79 1.43, Ru65 2.18", "C79": "H84 1.08, C80 1.43, C78 1.43, Ru65 2.18", "C80": "H85 1.08, C79 1.43, C76 1.43, Ru65 2.18"}, "bader_charges_e": {"Ru65": 0.66, "C76": -0.11, "C77": -0.11, "C78": -0.11, "C79": -0.11, "C80": -0.11}, "homo_lumo_gap_eV": {"r²SCAN+rVV10": 4.28}}, {"state": "the path's start", "is": "a minimum", "energy_eV": -2.74, "lengths_Å": {"Ru65–C76": 4.56, "Ru65–C77": 4.68, "Ru65–C78": 3.56, "Ru65–C79": 2.32, "Ru65–C80": 3.28, "Ru65–Ru55": 3.23, "C76–Ru51": 2.42}, "stiff_vibrations_per_cm": [1326, 1349, 1371, 2473, 3137, 3145, 3168, 3173], "bonded_neighbours_Å": {"Ru51": "C80 2.16, C76 2.42, 9 Ru at 2.61 to 2.76", "Ru55": "9 Ru at 2.57 to 2.74", "Ru65": "H84 1.85, C70 2.20, C66 2.20, C68 2.20, C69 2.20, C67 2.21, C79 2.32, Ru50 2.55, Ru54 2.55", "C76": "H81 1.08, C80 1.43, C77 1.46, Ru51 2.42", "C77": "H82 1.08, C78 1.43, C76 1.46, Ru62 2.23", "C78": "H83 1.08, C77 1.43, C79 1.49, Ru62 2.19", "C79": "H84 1.15, C78 1.49, C80 1.49, Ru50 2.16, Ru65 2.32", "C80": "H85 1.08, C76 1.43, C79 1.49, Ru51 2.16"}, "bader_charges_e": {"Ru51": 0.1, "Ru55": -0.03, "Ru65": 0.42, "C76": -0.16, "C77": -0.13, "C78": -0.13, "C79": -0.23, "C80": -0.12, "sum over the atoms from the gas": -0.32}, "work_function_eV": 3.5, "dipole_e_Å": 0.93, "other_bonds_since_the_reactants": "Ru50–Ru65, Ru50–C79, Ru51–C80, Ru54–Ru65, Ru62–C77, Ru62–C78 and Ru65–H84 formed"}, {"state": "the saddle", "is": "a saddle", "energy_eV": -2.63, "lengths_Å": {"Ru65–C76": 4.78, "Ru65–C77": 4.74, "Ru65–C78": 3.53, "Ru65–C79": 2.44, "Ru65–C80": 3.55, "Ru65–Ru55": 2.9, "C76–Ru51": 2.8}, "imaginary_wavenumber_per_cm": 50, "stiff_vibrations_per_cm": [1325, 1345, 1385, 2384, 3128, 3145, 3148, 3166], "bonded_neighbours_Å": {"Ru51": "C80 2.11, C79 2.48, 9 Ru at 2.56 to 2.79", "Ru55": "10 Ru at 2.57 to 2.90", "Ru65": "H84 1.81, C67 2.19, C69 2.20, C66 2.20, C70 2.20, C68 2.20, C79 2.44, Ru50 2.53, Ru54 2.62, Ru55 2.90", "C76": "H81 1.09, C77 1.45, C80 1.47, Ru63 2.27", "C77": "H82 1.08, C78 1.43, C76 1.45, Ru62 2.35", "C78": "H83 1.08, C77 1.43, C79 1.49, Ru62 2.16", "C79": "H84 1.15, C78 1.49, C80 1.49, Ru50 2.34, Ru65 2.44, Ru51 2.48", "C80": "H85 1.08, C76 1.47, C79 1.49, Ru51 2.11"}, "bader_charges_e": {"Ru51": 0.14, "Ru55": -0.05, "Ru65": 0.39, "C76": -0.14, "C77": -0.12, "C78": -0.12, "C79": -0.24, "C80": -0.14, "sum over the atoms from the gas": -0.35}, "work_function_eV": 3.54, "dipole_e_Å": 0.9, "other_bonds_since_the_reactants": "Ru50–Ru65, Ru50–C79, Ru54–Ru65, Ru62–C77, Ru62–C78, Ru63–C76 and Ru65–H84 formed"}, {"state": "the path's end", "is": "a minimum", "energy_eV": -3.38, "lengths_Å": {"Ru65–C76": 4.86, "Ru65–C77": 5.41, "Ru65–C78": 3.99, "Ru65–C79": 3.81, "Ru65–C80": 5.25, "Ru65–Ru55": 2.39, "C76–Ru51": 3.59}, "stiff_vibrations_per_cm": [1307, 1364, 1376, 3137, 3152, 3164, 3176, 3182], "bonded_neighbours_Å": {"Ru51": "C79 2.19, 9 Ru at 2.60 to 2.75", "Ru55": "10 Ru at 2.39 to 3.01", "Ru65": "C66 2.25, C67 2.26, C68 2.29, C69 2.29, C70 2.29, Ru54 2.36, Ru55 2.39, Ru50 2.72", "C76": "H81 1.08, C80 1.43, C77 1.47, Ru63 2.20", "C77": "H82 1.08, C78 1.43, C76 1.47, Ru62 2.30", "C78": "H83 1.08, C77 1.43, C79 1.47, Ru62 2.24", "C79": "H84 1.08, C80 1.46, C78 1.47, Ru51 2.19", "C80": "H85 1.09, C76 1.43, C79 1.46, Ru63 2.32"}, "bader_charges_e": {"Ru51": 0.12, "Ru55": -0.04, "Ru65": 0.24, "C76": -0.14, "C77": -0.15, "C78": -0.13, "C79": -0.13, "C80": -0.13, "sum over the atoms from the gas": -0.42}, "work_function_eV": 3.93, "dipole_e_Å": 0.68, "other_bonds_since_the_reactants": "Ru50–Ru65, Ru51–C79, Ru54–Ru65, Ru62–C77, Ru62–C78, Ru63–C76 and Ru63–C80 formed"}]}, "structures": {"about": "Positions in Å of the reacting groups and the atoms that hold them, with the vacuum along +z. The slab is periodic in its plane, so two bonded atoms may be printed a cell apart. The minima and saddles are r²SCAN+rVV10's.", "the path's start": "Ru50 0.04 3.12 12.46; Ru51 -1.36 5.47 12.37; Ru54 2.71 3.09 12.27; Ru55 1.38 5.46 12.34; Ru62 -2.72 3.07 12.35; Ru63 -4.06 5.45 12.30; Ru65 1.52 3.10 14.53; C66 3.14 4.07 15.66; C67 3.57 2.76 15.29; C68 2.69 1.81 15.89; C69 1.73 2.54 16.65; C70 2.00 3.94 16.50; H71 3.60 5.00 15.34; H72 4.44 2.50 14.69; H73 2.74 0.74 15.78; H74 0.92 2.10 17.22; H75 1.45 4.75 16.95; C76 -2.56 5.11 14.44; C77 -3.11 3.76 14.44; C78 -2.02 2.83 14.41; C79 -0.74 3.59 14.42; C80 -1.13 5.03 14.48; H81 -3.12 5.97 14.80; H82 -4.10 3.53 14.82; H83 -2.08 1.82 14.80; H84 -0.15 3.22 15.32; H85 -0.50 5.77 14.95", "the saddle": "Ru50 0.02 3.15 12.40; Ru51 -1.34 5.47 12.29; Ru54 2.70 3.10 12.30; Ru55 1.39 5.48 12.34; Ru62 -2.72 3.05 12.32; Ru63 -4.02 5.44 12.37; Ru65 1.37 3.54 14.51; C66 3.09 4.41 15.57; C67 3.33 3.01 15.36; C68 2.31 2.28 16.05; C69 1.46 3.22 16.68; C70 1.93 4.54 16.39; H71 3.69 5.22 15.18; H72 4.14 2.58 14.80; H73 2.21 1.20 16.06; H74 0.58 2.97 17.27; H75 1.50 5.47 16.73; C76 -3.11 5.21 14.44; C77 -3.36 3.78 14.46; C78 -2.12 3.07 14.39; C79 -1.01 4.05 14.30; C80 -1.65 5.39 14.38; H81 -3.74 5.91 14.98; H82 -4.29 3.35 14.81; H83 -1.98 2.07 14.80; H84 -0.26 3.96 15.16; H85 -1.16 6.20 14.90", "the path's end": "Ru50 -0.02 3.08 12.37; Ru51 -1.39 5.46 12.33; Ru54 2.84 3.00 12.32; Ru55 1.32 5.60 12.36; Ru62 -2.70 3.09 12.38; Ru63 -4.10 5.46 12.35; Ru65 1.79 4.07 14.14; C66 2.85 4.91 15.94; C67 3.09 3.50 15.90; C68 1.84 2.84 16.07; C69 0.83 3.84 16.21; C70 1.46 5.12 16.15; H71 3.58 5.69 15.83; H72 4.04 3.02 15.75; H73 1.68 1.78 16.06; H74 -0.22 3.66 16.38; H75 0.97 6.08 16.22; C76 -4.21 4.83 14.45; C77 -3.59 3.50 14.46; C78 -2.17 3.68 14.47; C79 -1.87 5.12 14.43; C80 -3.16 5.80 14.44; H81 -5.20 5.01 14.86; H82 -4.08 2.61 14.85; H83 -1.47 2.94 14.84; H84 -1.01 5.53 14.95; H85 -3.28 6.83 14.77"}, "notes_on_the_results": {"doubts": ["At the path's start Ru65–C76, Ru65–C77, Ru65–C78 and Ru65–C80 parted already. No saddle was located for that, and one may lie higher.", "In the saddle the molecule comes within 2.5 Å of its periodic image, so the values are those of a crowded layer.", "At the saddle none of the step's own bonds is clearly forming or breaking: each is either well beyond a bond's length or little changed by the unstable mode, in which H84 moves most. So it's either a very loose saddle or that of another motion on the way, such as a group's turning. Values that rest on it are this path's, and a better path may lie lower."]}, "run_times": ["search for the step's paths with the learned potential PET-MAD and D3(BJ), 2 runs (85 atoms): 5,712 to 8,029 s each on 16 vCPUs (AMD EPYC, Intel Xeon).", "first guesses at the step's saddles with the learned potential PET-MAD and D3(BJ), 2 runs (85 atoms): 408 to 593 s each on 16 vCPUs (AMD EPYC).", "searches for saddles and their ends with a learned potential, and not DFT, 6 runs (85 atoms): 18 to 854 s each on one shared H100.", "turning groups about their bonds, with no energies, 2 runs: 2 to 3 s each on 4 vCPUs (AMD EPYC, Intel Xeon).", "relaxations with a learned potential, and not DFT, 3 runs (85 atoms): 33 to 39 s each on one shared H100.", "checks of the proposed structures with the learned potential PET-MAD and D3(BJ), 3 runs (85 atoms): 12 to 325 s each on 8 vCPUs (AMD EPYC).", "r²SCAN+rVV10 relaxation in our DFT code, with the learned potential PET-MAD choosing the steps, 13 runs (64 to 85 atoms): 105 to 1,060 s each on 16 vCPUs (AMD EPYC, AMD EPYC 9755, AMD EPYC 9R45, Intel Xeon, Intel Xeon Platinum 8488C).", "r²SCAN+rVV10 single point in our DFT code, with a search for lower electronic states, 16 runs (64 to 85 atoms): 568 to 4,581 s each on 16 vCPUs (AMD EPYC, Intel Xeon, Intel Xeon 6975P-C, Intel Xeon Platinum 8259CL).", "r²SCAN+rVV10 relaxation of a molecule in our DFT code, with the learned potential PET-MAD choosing the steps (21 atoms): 40 s on 8 vCPUs (AMD EPYC).", "r²SCAN+rVV10 single point of a molecule in our DFT code, with a search for lower electronic states (21 atoms): 50 s on 8 vCPUs (AMD EPYC).", "r²SCAN+rVV10 search for saddles and their ends in our DFT code, with the learned potential PET-MAD choosing the steps, 2 runs (85 atoms): 4,424 to 38,219 s each on 16 vCPUs (AMD EPYC).", "search for the lowest product with the learned potential PET-MAD and D3(BJ) (85 atoms): 671 s on 16 vCPUs (AMD EPYC).", "rev-vdW-DF2 single point of a molecule in our DFT code, with a search for lower electronic states (21 atoms): 38 s on 8 vCPUs (AMD EPYC).", "RPBE single point of a molecule in our DFT code, with a search for lower electronic states (21 atoms): 23 s on 8 vCPUs (AMD EPYC).", "rev-vdW-DF2 single point in our DFT code, with a search for lower electronic states, 4 runs (64 to 85 atoms): 287 to 695 s each on 16 vCPUs (AMD EPYC, AMD EPYC 9755).", "RPBE single point in our DFT code, with a search for lower electronic states, 4 runs (64 to 85 atoms): 259 to 512 s each on 16 vCPUs (AMD EPYC).", "r²SCAN+rVV10 force constants by finite differences in our DFT code, 6 runs (64 to 85 atoms): 464 to 7,848 s each on 16 vCPUs (AMD EPYC, Intel Xeon, Intel Xeon Platinum 8488C).", "r²SCAN+rVV10 force constants by finite differences in our DFT code (21 atoms): 418 s on 8 vCPUs (AMD EPYC).", "rev-vdW-DF2 single points on 3 structures in our DFT code, with a search for lower electronic states (85 atoms): 2,028 s on 16 vCPUs (AMD EPYC 9755).", "RPBE single points on 3 structures in our DFT code, with a search for lower electronic states (85 atoms): 1,902 s on 16 vCPUs (Intel Xeon)."]}